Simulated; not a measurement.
{"material": "SrHf₀.₇₅Ti₀.₂₅O₃/PbTiO₃ on SrHf₀.₇₅Ti₀.₂₅O₃(001)", "family": "junctions of perovskite oxides", "design": {"substrate": "SrHf0.75Ti0.25O3", "face": "001", "first": "SrHf0.75Ti0.25O3", "second": "PbTiO3"}, "junction": "SrHf₀.₇₅Ti₀.₂₅O₃/PbTiO₃ on SrHf₀.₇₅Ti₀.₂₅O₃(001)", "structure": "perovskite", "substrate": "SrHf₀.₇₅Ti₀.₂₅O₃", "face": "(001)", "method": {"program": "dft", "version": "0.2.0 for most permittivities and relaxations of superlattices", "settings": "PAW at 520 eV. Each layer is relaxed in r²SCAN as a strained bulk crystal. Its band edges are those of a dielectric-dependent hybrid, which is PBE0 with its share of exact exchange set once to the inverse of the layer's electronic permittivity in r²SCAN. r²SCAN adds the shifts from a finer k-mesh and from spin–orbit coupling. The potentials at the atoms of an r²SCAN superlattice line up the two layers, whose middles are held while the interfaces relax, and the barriers are the mean of its two interfaces'."}, "check_against_measurements": {"summary": "The barrier for holes was compared with five measured junctions (Schafranek et al., 2011; Treske et al., 2015; Baniecki et al., 2017; Kim et al., 2019; Hoffmann et al., 2026), which are too few for a verdict. Two of the five are photoemission values that their authors think 0.3 and 0.4 eV too small, and two more junctions were left out since laboratories disagree. Its mean error was 0.58 eV in a value, more than the measured values' mean size of 0.34 eV, and 0.43 eV in a change between two junctions, which beats predicting no change (0.73 eV) only through one of the five. Two barriers calculated as 1.1 eV were measured as 0.16 and 0.30 eV, and one calculated as −0.54 eV as 0.15 eV. HSE06, which hadn't been chosen beforehand, did better on the same five, with 0.37 eV in a value and 0.16 eV in a change. The barrier for electrons did worse than predicting no change, with a mean error of 1.2 eV on six junctions, whose values were derived from valence offsets and gaps, or from tunnelling fits that their authors call underestimates (Kim et al., 2017 and 2019; Cho et al., 2021). Alloys and the gaps are unchecked.", "properties": {"barrier for holes": {"bar": "missed, with too few cases, an error in a change of 0.43 eV, against a bar of 0.35 and 0.73 for predicting no change, and an error in a value of 0.58 eV, against a bar of 0.17", "least_change_taken_as_resolved": "0.75 eV"}}, "failed": {"barrier for electrons": "an error in a change of 0.83 eV, against a bar of 0.13 and 0.27 for predicting no change"}}, "warnings": "An alloy is one small ordered cell, the interfaces are undoped, and the atoms don't vibrate. Whether a layer could be grown, or would relax its strain, separate or take another structure, is untested. Each bulk layer keeps a centre of inversion, so a ferroelectric is calculated unpolarised. The superlattice's free planes can polarise. In five junctions with a titanate, barring their moves in the plane changed the r²SCAN line-up by up to 0.05 eV. Relaxed in the DFT code's r²SCAN, eleven alloys' lattice constants lay from 0.1% below to 0.8% above the interpolated ones, so an alloy's strains can be out by that much. Two B cations in equal amounts are in rock-salt order, whose gap may be far from a random alloy's. The layers share an AO plane at one interface and a BO₂ plane at the other, and the barriers are the mean of the two. Those planes leave no charge even where the cations' valences differ, so any electron gas is left out.", "definitions": "The barrier for electrons is the second layer's conduction edge less the first's, and that for holes is the first's valence edge less the second's. Of the four methods, the last is the result, and the only one that the check against measurements speaks of. The substrate only sets the lattice in the plane. Strain is positive under tension, against a lattice that in an alloy is interpolated linearly between calculated ones.", "barriers_from_the_first_layer_into_the_second_eV": {"r²SCAN": {"electrons": -0.774, "holes": -0.727}, "HSE06": {"electrons": -0.779, "holes": -1.042}, "dielectric-dependent hybrid": {"electrons": -1.104, "holes": -1.439}, "that hybrid with spin–orbit coupling": {"electrons": -1.135, "holes": -1.431}}, "calculated_alignment": "straddling (type I)", "layers": [{"material": "SrHf₀.₇₅Ti₀.₂₅O₃", "is_an_ordered_model_of_an_alloy": true, "strains_along_the_cell_vectors_in_the_plane_percent": [0.0, 0.0], "principal_strains_in_the_plane_percent": [0.0, 0.0], "strain_along_the_growth_percent": 0.19, "mean_bonds_A": {"Hf–O": 2.074, "Ti–O": 1.985}, "mean_B_O_B_angles_degrees": {"in the plane": 160.8, "across the plane": 161.6}, "electronic_permittivity_r2scan": 4.41, "share_of_exact_exchange": 0.227, "orbitals_of_the_edges_r2scan": {"valence": {"O 2p": 0.997}, "conduction": {"O 2p": 0.025, "Hf 5d": 0.212, "Ti 3d": 0.76}}, "gap_eV": {"r²SCAN": 3.186, "HSE06": 4.33, "dielectric-dependent hybrid": 4.865, "that hybrid with spin–orbit coupling": 4.862}, "structure_before_relaxing_A": {"symbols": ["O", "O", "O", "O", "O", "O", "O", "O", "O", "O", "O", "O", "Hf", "Hf", "Hf", "Ti", "Sr", "Sr", "Sr", "Sr"], "cell": [[5.716, 0.0, 0.0], [0.0, 5.716, 0.0], [0.0, 0.0, 8.083]], "positions": [[1.2861, 1.5719, -0.202091], [4.1441, 1.2861, 0.202091], [1.5719, 4.4299, -0.202091], [4.4299, 4.1441, 0.202091], [0.285777, 0.0, 2.02075], [2.572223, 2.858, 2.02075], [1.2861, 1.5719, 4.243591], [4.1441, 1.2861, 3.839409], [1.5719, 4.4299, 4.243591], [4.4299, 4.1441, 3.839409], [-0.285777, 0.0, 6.06225], [3.143777, 2.858, 6.06225], [0.0, 0.0, 0.0], [2.858, 2.858, 0.0], [0.0, 0.0, 4.0415], [2.858, 2.858, 4.0415], [2.858, 0.0, 2.02075], [0.0, 2.858, 2.02075], [2.858, 0.0, 6.06225], [0.0, 2.858, 6.06225]]}, "structure_after_relaxing_A": {"symbols": ["O", "O", "O", "O", "O", "O", "O", "O", "O", "O", "O", "O", "Hf", "Hf", "Hf", "Ti", "Sr", "Sr", "Sr", "Sr"], "cell": [[5.716, 0.0, 0.0], [0.0, 5.716, 0.0], [0.00387, -0.011829, 8.098737]], "positions": [[1.178507, 1.674827, 7.850581], [4.029379, 1.173994, 0.232025], [1.690491, 4.530177, 7.866712], [4.541363, 4.029345, 0.248156], [0.338347, 0.063318, 2.032557], [2.549693, 2.895969, 2.088941], [1.395124, 1.534215, 4.28207], [4.177596, 1.384816, 3.828958], [1.542274, 4.319356, 4.269779], [4.324747, 4.169957, 3.816667], [5.381523, -0.075147, 6.06618], [3.170178, 2.808202, 6.009796], [-0.0, -0.0, -0.0], [2.858, 2.858, -0.0], [0.001935, -0.005914, 4.049369], [2.859935, 2.852086, 4.049369], [2.869961, -0.10904, 2.082643], [-0.009292, 2.760959, 2.085108], [2.849909, 0.097211, 6.016094], [0.013162, 2.943212, 6.013629]]}}, {"material": "PbTiO₃", "is_an_ordered_model_of_an_alloy": false, "strains_along_the_cell_vectors_in_the_plane_percent": [2.73, 2.73], "principal_strains_in_the_plane_percent": [2.73, 2.73], "strain_along_the_growth_percent": -2.16, "mean_bonds_A": {"Ti–O": 1.994}, "mean_B_O_B_angles_degrees": {"in the plane": 172.2, "across the plane": 169.9}, "electronic_permittivity_r2scan": 7.64, "share_of_exact_exchange": 0.131, "orbitals_of_the_edges_r2scan": {"valence": {"O 2p": 0.743, "Pb 6s": 0.255}, "conduction": {"O 2p": 0.007, "Ti 3d": 0.992}}, "gap_eV": {"r²SCAN": 1.685, "HSE06": 2.509, "dielectric-dependent hybrid": 2.323, "that hybrid with spin–orbit coupling": 2.297}, "structure_before_relaxing_A": {"symbols": ["O", "O", "O", "O", "O", "O", "O", "O", "O", "O", "O", "O", "Ti", "Ti", "Ti", "Ti", "Pb", "Pb", "Pb", "Pb"], "cell": [[5.716, 0.0, 0.0], [0.0, 5.716, 0.0], [0.0, 0.0, 7.742772]], "positions": [[1.2861, 1.5719, -0.193562], [4.1441, 1.2861, 0.193562], [1.5719, 4.4299, -0.193562], [4.4299, 4.1441, 0.193562], [0.285811, 0.0, 1.935693], [2.572189, 2.858, 1.935693], [1.2861, 1.5719, 4.064948], [4.1441, 1.2861, 3.677825], [1.5719, 4.4299, 4.064948], [4.4299, 4.1441, 3.677825], [-0.285811, 0.0, 5.807079], [3.143811, 2.858, 5.807079], [0.0, 0.0, 0.0], [2.858, 2.858, 0.0], [0.0, 0.0, 3.871386], [2.858, 2.858, 3.871386], [2.858, 0.0, 1.935693], [0.0, 2.858, 1.935693], [2.858, 0.0, 5.807079], [0.0, 2.858, 5.807079]]}, "structure_after_relaxing_A": {"symbols": ["O", "O", "O", "O", "O", "O", "O", "O", "O", "O", "O", "O", "Ti", "Ti", "Ti", "Ti", "Pb", "Pb", "Pb", "Pb"], "cell": [[5.716, 0.0, 0.0], [0.0, 5.716, 0.0], [0.0, 0.0, 7.69883]], "positions": [[1.428736, 1.429256, 7.560694], [4.286736, 1.428744, 0.138136], [1.429264, 4.287256, 7.560694], [4.287264, 4.286744, 0.138136], [0.169684, 3.9e-05, 1.924707], [2.688316, 2.858039, 1.924707], [1.428736, 1.429256, 3.987551], [4.286736, 1.428744, 3.711279], [1.429264, 4.287256, 3.987551], [4.287264, 4.286744, 3.711279], [5.546316, -3.9e-05, 5.774122], [3.027684, 2.857961, 5.774122], [-0.0, -0.0, 0.0], [2.858, 2.858, 0.0], [-0.0, -0.0, 3.849415], [2.858, 2.858, 3.849415], [2.90212, -0.000142, 1.924707], [-0.04412, 2.857858, 1.924707], [2.81388, 0.000142, 5.774122], [0.04412, 2.858142, 5.774122]]}}], "superlattice": {"thicknesses_A": {"PbTiO₃": 21.2, "SrHf₀.₇₅Ti₀.₂₅O₃": 26.3}, "atoms_held": [1, 3, 6, 8, 11, 14, 17, 20, 23, 26, 29, 31, 34, 36, 39, 42, 45, 48, 51, 53, 56, 59, 63, 66, 70, 73, 76, 79, 82, 85, 89, 92, 95, 98, 102, 105, 108, 111, 115, 118], "structure_before_relaxing_A": {"symbols": ["O", "O", "O", "O", "O", "O", "O", "O", "O", "O", "O", "O", "O", "O", "O", "O", "O", "O", "O", "O", "O", "O", "O", "O", "O", "O", "O", "O", "O", "O", "O", "O", "O", "Ti", "Ti", "Ti", "Ti", "Ti", "Ti", "Ti", "Ti", "Ti", "Ti", "Ti", "Pb", "Pb", "Pb", "Pb", "Pb", "Pb", "Pb", "Pb", "Pb", "Pb", "Pb", "O", "O", "O", "O", "O", "O", "O", "O", "O", "O", "O", "O", "O", "O", "O", "O", "O", "O", "O", "O", "O", "O", "O", "O", "O", "O", "O", "O", "O", "O", "O", "O", "O", "O", "O", "O", "O", "O", "O", "Hf", "Hf", "Hf", "Hf", "Hf", "Hf", "Hf", "Hf", "Hf", "Hf", "Ti", "Ti", "Ti", "Sr", "Sr", "Sr", "Sr", "Sr", "Sr", "Sr", "Sr", "Sr", "Sr", "Sr", "Sr", "Sr"], "cell": [[5.716, 0.0, 0.0], [0.0, 5.716, 0.0], [0.012578, -0.038444, 47.492678]], "positions": [[1.441314, 1.390812, 47.354542], [1.428736, 1.429256, 7.560694], [1.428736, 1.429256, 15.259524], [4.286736, 1.428744, 7.836966], [4.286736, 1.428744, 15.535796], [1.441842, 4.248812, 47.354542], [1.429264, 4.287256, 7.560694], [1.429264, 4.287256, 15.259524], [4.287264, 4.286744, 7.836966], [4.287264, 4.286744, 15.535796], [0.169684, 3.9e-05, 1.924707], [0.169684, 3.9e-05, 9.623537], [0.169684, 3.9e-05, 17.322367], [2.688316, 2.858039, 1.924707], [2.688316, 2.858039, 9.623537], [2.688316, 2.858039, 17.322367], [1.428736, 1.429256, 3.987551], [1.428736, 1.429256, 11.686381], [1.428736, 1.429256, 19.385211], [4.286736, 1.428744, 3.711279], [4.286736, 1.428744, 11.410109], [4.286736, 1.428744, 19.108939], [1.429264, 4.287256, 3.987551], [1.429264, 4.287256, 11.686381], [1.429264, 4.287256, 19.385211], [4.287264, 4.286744, 3.711279], [4.287264, 4.286744, 11.410109], [4.287264, 4.286744, 19.108939], [5.546316, -3.9e-05, 5.774122], [5.546316, -3.9e-05, 13.472952], [3.027684, 2.857961, 5.774122], [3.027684, 2.857961, 13.472952], [3.027684, 2.857961, 21.171782], [-0.0, -0.0, 0.0], [5.716, -0.0, 7.69883], [5.716, -0.0, 15.39766], [2.858, 2.858, 7.69883], [2.858, 2.858, 15.39766], [5.716, -0.0, 3.849415], [5.716, -0.0, 11.548245], [5.716, -0.0, 19.247075], [2.858, 2.858, 3.849415], [2.858, 2.858, 11.548245], [2.858, 2.858, 19.247075], [2.90212, -0.000142, 1.924707], [2.90212, -0.000142, 9.623537], [2.90212, -0.000142, 17.322367], [5.67188, 2.857858, 1.924707], [5.67188, 2.857858, 9.623537], [5.67188, 2.857858, 17.322367], [2.81388, 0.000142, 5.774122], [2.81388, 0.000142, 13.472952], [0.04412, 2.858142, 5.774122], [0.04412, 2.858142, 13.472952], [0.04412, 2.858142, 21.171782], [1.175604, 1.683699, 22.948311], [1.179474, 1.67187, 31.047048], [1.183344, 1.660041, 39.145785], [4.030346, 1.171037, 23.428492], [4.034216, 1.159208, 31.527229], [4.038086, 1.147379, 39.625966], [4.029379, 1.173994, 0.232025], [1.687588, 4.539049, 22.964442], [1.691458, 4.52722, 31.063179], [1.695328, 4.515391, 39.161916], [4.54233, 4.026388, 23.444623], [4.5462, 4.014559, 31.54336], [4.55007, 4.00273, 39.642097], [4.541363, 4.029345, 0.248156], [0.339314, 0.060361, 25.229024], [0.343184, 0.048532, 33.327761], [0.347054, 0.036703, 41.426498], [2.55066, 2.893012, 25.285408], [2.55453, 2.881183, 33.384145], [2.5584, 2.869354, 41.482882], [1.396091, 1.531258, 27.478537], [1.399961, 1.519429, 35.577274], [1.403831, 1.5076, 43.676011], [4.178563, 1.381859, 27.025425], [4.182433, 1.37003, 35.124162], [4.186303, 1.358201, 43.222899], [1.543241, 4.316399, 27.466246], [1.547111, 4.30457, 35.564983], [1.550981, 4.292741, 43.66372], [4.325714, 4.167, 27.013134], [4.329584, 4.155171, 35.111871], [4.333454, 4.143342, 43.210608], [5.37862, 5.649725, 21.16391], [5.38249, 5.637896, 29.262647], [5.38636, 5.626067, 37.361384], [5.39023, 5.614238, 45.460121], [3.171145, 2.805245, 29.206263], [3.175015, 2.793416, 37.305], [3.178885, 2.781587, 45.403737], [5.716967, -0.002957, 23.196467], [5.720837, -0.014786, 31.295204], [5.724707, -0.026615, 39.393941], [2.858967, 2.855043, 23.196467], [2.862837, 2.843214, 31.295204], [2.866707, 2.831385, 39.393941], [2.858, 2.858, -0.0], [5.718902, -0.008871, 27.245836], [5.722772, -0.0207, 35.344573], [5.726642, -0.032529, 43.44331], [2.860902, 2.849129, 27.245836], [2.864772, 2.8373, 35.344573], [2.868642, 2.825471, 43.44331], [2.870928, 5.604003, 25.27911], [2.874798, 5.592174, 33.377847], [2.878668, 5.580345, 41.476584], [5.707675, 2.758002, 25.281575], [5.711545, 2.746173, 33.380312], [5.715415, 2.734344, 41.479049], [2.847006, 0.106083, 21.113824], [2.850876, 0.094254, 29.212561], [2.854746, 0.082425, 37.311298], [2.858616, 0.070596, 45.410035], [0.014129, 2.940255, 29.210096], [0.017999, 2.928426, 37.308833], [0.021869, 2.916597, 45.40757]]}, "structure_after_relaxing_A": {"symbols": ["O", "O", "O", "O", "O", "O", "O", "O", "O", "O", "O", "O", "O", "O", "O", "O", "O", "O", "O", "O", "O", "O", "O", "O", "O", "O", "O", "O", "O", "O", "O", "O", "O", "Ti", "Ti", "Ti", "Ti", "Ti", "Ti", "Ti", "Ti", "Ti", "Ti", "Ti", "Pb", "Pb", "Pb", "Pb", "Pb", "Pb", "Pb", "Pb", "Pb", "Pb", "Pb", "O", "O", "O", "O", "O", "O", "O", "O", "O", "O", "O", "O", "O", "O", "O", "O", "O", "O", "O", "O", "O", "O", "O", "O", "O", "O", "O", "O", "O", "O", "O", "O", "O", "O", "O", "O", "O", "O", "O", "Hf", "Hf", "Hf", "Hf", "Hf", "Hf", "Hf", "Hf", "Hf", "Hf", "Ti", "Ti", "Ti", "Sr", "Sr", "Sr", "Sr", "Sr", "Sr", "Sr", "Sr", "Sr", "Sr", "Sr", "Sr", "Sr"], "cell": [[5.716, 0.0, 0.0], [0.0, 5.716, 0.0], [0.012578, -0.038444, 47.492678]], "positions": [[1.33619, 1.39165, 47.170501], [1.428736, 1.429256, 7.560694], [1.336334, 1.43212, 15.303394], [4.286736, 1.428744, 7.836966], [4.210083, 1.441261, 15.486418], [1.452002, 4.325782, 47.170076], [1.429264, 4.287256, 7.560694], [1.357233, 4.300911, 15.28259], [4.287264, 4.286744, 7.836966], [4.221825, 4.284948, 15.488588], [0.167193, -0.107776, 1.894367], [0.169684, 3.9e-05, 9.623537], [-0.048878, 0.025523, 17.320955], [2.689199, 2.707721, 1.948369], [2.688316, 2.858039, 9.623537], [2.640374, 2.868966, 17.325817], [1.435254, 1.336301, 3.974612], [1.428736, 1.429256, 11.686381], [1.336312, 1.431733, 19.351212], [4.289233, 1.333534, 3.729206], [4.286736, 1.428744, 11.410109], [4.1984, 1.449365, 19.16745], [1.42874, 4.200182, 3.956612], [1.429264, 4.287256, 11.686381], [1.379882, 4.333476, 19.365518], [4.28168, 4.19898, 3.712154], [4.287264, 4.286744, 11.410109], [4.202462, 4.319334, 19.196955], [5.553735, -0.104461, 5.76927], [5.546316, -3.9e-05, 13.472952], [3.023009, 2.761538, 5.77398], [3.027684, 2.857961, 13.472952], [2.864985, 2.810554, 21.16701], [-0.009026, 0.088302, -0.120499], [5.716, 0.0, 7.69883], [5.861836, -0.015909, 15.382923], [2.858, 2.858, 7.69883], [3.038639, 2.862229, 15.408754], [5.728434, 0.186546, 3.822173], [5.716, 0.0, 11.548245], [5.867337, -0.028679, 19.27016], [2.852515, 3.034528, 3.848826], [2.858, 2.858, 11.548245], [3.054015, 2.872767, 19.255657], [2.898088, 0.261193, 1.947778], [2.90212, -0.000142, 9.623537], [3.17392, -0.007358, 17.313895], [5.688881, 3.186787, 1.911928], [5.67188, 2.857858, 9.623537], [5.998246, 2.766995, 17.313223], [2.845944, 0.222786, 5.795392], [2.81388, 0.000142, 13.472952], [0.018722, 3.091658, 5.787066], [0.04412, 2.858142, 13.472952], [0.240346, 2.786251, 21.135537], [1.141519, 1.722064, 23.120251], [1.179474, 1.67187, 31.047048], [1.182927, 1.656808, 39.139801], [4.020919, 1.161053, 23.399748], [4.034216, 1.159208, 31.527229], [4.035689, 1.145814, 39.623784], [4.218622, 1.273058, 0.025593], [1.732773, 4.584039, 23.061799], [1.691458, 4.52722, 31.063179], [1.692039, 4.512672, 39.154276], [4.519783, 4.05864, 23.497853], [4.5462, 4.014559, 31.54336], [4.547995, 4.000824, 39.638453], [4.418878, 4.203671, 0.023747], [0.316299, 0.054896, 25.252063], [0.343184, 0.048532, 33.327761], [0.343363, 0.040077, 41.423128], [2.572114, 2.877691, 25.325593], [2.55453, 2.881183, 33.384145], [2.555604, 2.879175, 41.467255], [1.406196, 1.522203, 27.498618], [1.399961, 1.519429, 35.577274], [1.382667, 1.526965, 43.644191], [4.191611, 1.391769, 27.055486], [4.182433, 1.37003, 35.124162], [4.16315, 1.341296, 43.206396], [1.537291, 4.306559, 27.479806], [1.547111, 4.30457, 35.564983], [1.555696, 4.308282, 43.643734], [4.318598, 4.175115, 27.042805], [4.329584, 4.155171, 35.111871], [4.344557, 4.136068, 43.216577], [5.508206, 5.7638, 21.155764], [5.3792, 5.633098, 29.274171], [5.38636, 5.626067, 37.361384], [5.437521, 5.658376, 45.47141], [3.175836, 2.807182, 29.22004], [3.175015, 2.793416, 37.305], [3.148217, 2.779074, 45.346695], [5.738174, -0.02633, 23.218001], [5.720837, -0.014786, 31.295204], [5.72295, -0.028181, 39.39271], [2.878883, 2.850632, 23.272444], [2.862837, 2.843214, 31.295204], [2.865369, 2.829807, 39.382407], [2.848531, 2.924499, -0.116995], [5.722633, -0.006838, 27.263742], [5.722772, -0.0207, 35.344573], [5.722677, -0.042782, 43.437186], [2.874013, 2.852325, 27.277359], [2.864772, 2.8373, 35.344573], [2.849149, 2.805689, 43.406128], [2.8738, 5.617552, 25.294975], [2.874798, 5.592174, 33.377847], [2.875585, 5.566771, 41.47239], [5.730015, 2.762095, 25.317534], [5.711545, 2.746173, 33.380312], [5.707244, 2.725395, 41.477835], [2.949522, 0.034168, 21.116276], [2.854631, 0.090403, 29.220916], [2.854746, 0.082425, 37.311298], [2.855571, 0.045013, 45.424068], [0.015801, 2.940223, 29.220212], [0.017999, 2.928426, 37.308833], [0.009567, 2.91336, 45.426554]]}}, "run_times": ["r²SCAN relaxation of a strained layer in the DFT code, 4 runs (20 atoms): 49 to 88 s each on 16 vCPUs (AMD EPYC, Intel Xeon).", "r²SCAN bands and permittivity of a strained layer in the DFT code, 2 runs (20 atoms): 123 to 149 s each on 16 vCPUs (AMD EPYC, Intel Xeon).", "r²SCAN, HSE06, dielectric-dependent hybrid and spin–orbit levels of a strained layer in the DFT code, 2 runs (20 atoms): 93 to 397 s each on 16 vCPUs (AMD EPYC, Intel Xeon).", "r²SCAN relaxation of the superlattice (120 atoms): 868 s on 16 vCPUs (Intel Xeon)."]}